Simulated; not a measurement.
{"film": "amorphous In–Ga–Zn oxide (In:Ga:Zn = 1:3:2)", "defect": "one N in place of an O", "series": "N atoms in place of O in amorphous In–Ga–Zn oxide (In:Ga:Zn = 1:3:2), from site to site", "method": "Plane-wave PAW DFT in our DFT code, at the one k-point (¼, ¼, ¼) and at the film's own fixed lattice. r²SCAN found the structures, with the middle of a smooth cutoff at 330 eV in the searches and then at 540 eV. HSE06, DD-PBE0 and HISS are single points at those structures, at 510 eV. DD-PBE0 has 1/ε∞ = 0.294 of exact exchange, by the film's calculated ε∞, and HISS is a double range-separated hybrid. An even number of electrons was relaxed without spin, and then tested for a lower magnetic state in r²SCAN, but not in the hybrids. \"HSE06, relaxed\" is no single point, but has each structure converged again in HSE06. At each charge DFT relaxed starting structures about the site. Where a first round of those gave a form of the wanted sort, with an even number of electrons, a learned potential proposed more. The lowest form of that sort was taken, which needn't be the lowest in the cell. Where hops were searched, it then settled, step by step, into any lower minimum that it reaches with its charge kept, either over less than 0.2 eV or, if that minimum is no hop away, by a way no higher than its lowest hop. The film wasn't annealed about it. At −1 it's the ion N³⁻ at the chosen O's site, or within 2.5 Å of it. At 0 that N has one hole, and at +1 it's bonded to a neighbouring O, wherever the two then lie. A lone N with two holes, or one that is bonded to several O, wasn't searched. A single hole counts as trapped if two atoms have at least 0.45 of its spin in r²SCAN, by Hirshfeld's moments. r²SCAN tends to spread a hole, and to distort the film too little about it. It may find none where a hybrid would, and the hybrids' single points may bind one too weakly. That, or a missed form, would make the correlation energy U too low. A formation energy has the Fermi level at the same method's conduction edge, counts N from ½N₂ and O from ½O₂ at rest, and has Kumagai and Oba's correction for a charge's images. A level (q/q′) is the Fermi level at which those charges' lowest forms tie. Unless they say otherwise, levels are counted from the same method's conduction edge in the perfect cell, with its atoms at rest, so a positive one is in the band. The valence edge is that cell's highest filled level, and a level under it means that the holes would rather be in the band. Two charges' forms may lie at different places, and what is calculated from both then includes the energy of that move. The edges are from a 2×2×2 mesh through Γ. Electrons that spread over more than a quarter of the atoms are the band's, and give no value. Atoms' charges and spins, lengths and harmonic wavenumbers are r²SCAN's, the last with all but the defect's own atoms held. A free energy adds the ideal gases, those atoms' modes and an O₂'s spin states, less the chosen O's three modes for each O of the film that those atoms include or replace, and no other change in the film's vibrations or edges. To see whether the glass itself had relaxed, each of r²SCAN's forms was undone and relaxed, which can miss a gain. A form one hop away wasn't, and may include one. It's the end of a hop that was recorded, and others may end lower. In, Ga and Zn count as bonded to O, F or N within 2.65, 2.35 and 2.5 Å, and to Cl within 0.35 more. Two anions are bonded within 2.1 Å, or 2.3 with Cl. A metal's count of O leaves out an added O₂. Its bond to O is broken or made if it passes that length by 0.15 Å on both sides. Coordinates are in Å from the middle of the defect's anions, or from the O that has most of a lone hole, as are a form's distances to the chosen site and to other forms. The film's change leaves out any atom that is added or taken out, with its bonds.", "film's_making": "The film is modelled by 8 cubic, periodic and stoichiometric cells of 168 atoms, with no surface and no hydrogen of their own. A learned potential cooled each from a melt, at 10 K/ps from 1,900 to 700 K, at no pressure. r²SCAN relaxed the cells to zero pressure, though a cube keeps a shear stress of about 1 GPa, and aged them: it put a vacancy (neutral, and +2) or a proton at each O, or a hydride beside each metal atom, relaxed, undid that and relaxed again, and kept any form that was over 0.04 eV lower with no O–O or metal–metal bond. A wider search can still find lower ones. A sputtered or ALD film isn't made so, and its structure may differ.", "known_errors": "At 30 sites of ten such defects in three compositions, r²SCAN's search was repeated with up to twice the starts and other random shakes. Of their 55 forms, 51 kept their energy within 0.05 eV. The other four differed by 0.3 to 0.5 eV (20 to 35% of r²SCAN's mean gap), two each way, so a search can miss a lower form. In cells four times as large, relaxed again in r²SCAN at the lower cutoff and with no new search, 55 formation energies moved by 0.13 eV, and 39 levels by 0.12 (root mean squares; both about 9% of that gap). Those of charged added O, of two holes and of two trapped electrons moved by up to 0.5. At the same structures, 16 r²SCAN levels differed in VASP by 0.04 eV, and 47 formation energies by 0.08 (root mean squares; 3 and 6% of that gap). From each method's conduction edge, 27 two-electron levels of added O, and of N, F or Cl in an O's place, lay on average 0.60 eV higher in r²SCAN than in the RPA with G₀W₀'s edge, and 0.42 higher in HSE06 (20 and 14% of G₀W₀'s gap). DD-PBE0's and HISS's differed from the RPA's by 2 and 4% of it (root mean squares).", "lab_check": "No energy or level of this defect in an amorphous film was compared with a measurement, so those and their trends with composition are unchecked. In crystals, the enthalpies of making Zn₃N₂, GaN and InN from their metals' oxides and N₂, with O₂ given off, were compared with measured ones, at 298 K and with r²SCAN's harmonic modes. HSE06's were 8% too low (0.39 eV for each N; a root mean square), which misses our bar of 0.2 eV, DD-PBE0's 8%, r²SCAN's 6% and HISS's 3%. HSE06's changes between metals were off by 22% of the measured changes, within our bar of 50%. In crystalline ZnO, the (0/−1) level's depth under the conduction edge was compared with a measured optical threshold. HSE06's was 45% too shallow (0.95 eV), which misses our bar of 0.3 eV, r²SCAN's 72%, DD-PBE0's 30% and HISS's 27%, though a threshold can overstate a level's depth. There HSE06 puts most of the neutral form's hole on N, as is observed. The level's change between oxides is unchecked. HSE06's gap of amorphous InGaZnO₄ is 21% under measured ones, and DD-PBE0's and HISS's are 8 to 9% over.", "cell": {"atoms": "In12 Ga36 Zn24 O96", "side_Å": 12.89, "film's_density_g/cm³": 5.48}, "site": "cell 5, site 123 (InGa2), an O that was chosen at random, apart from its cell's others", "that_O_in_the_perfect_film": {"its_metals_(and_how_many_O_each_has)": "Ga at 1.86 Å (4 O), Ga at 1.89 Å (5 O), In at 2.19 Å (5 O)", "Bader_charge_e": -1.33, "electron's_potential_energy_over_the_mean_at_O_eV": -0.1, "atoms_within_3.5_Å_of_it_xyz": "O 0.00 0.00 0.00; Ga -0.86 1.47 -0.76; Ga -0.02 -1.82 -0.50; In -1.33 -0.09 1.73; O -1.76 1.81 0.80; O -1.00 -2.19 1.15; Ga 2.57 -0.63 0.57; O 1.61 -2.22 0.64; O 1.19 -1.71 -1.94; O -1.96 0.78 -2.09; O 2.23 0.63 1.88; O -1.57 -2.12 -1.54; O 0.19 2.75 -1.47; Ga -2.81 -0.76 -1.51; Zn 2.00 -0.13 -2.67; O 3.20 0.23 -0.95; O -0.14 0.31 3.39"}, "cell's_gap_eV": {"r²SCAN": 1.63, "HSE06": 2.81, "DD-PBE0": 3.96, "HISS": 3.77, "HSE06, relaxed": 2.85}, "calculated_static_permittivity_in_the_correction": 11.3, "charges": [{"charge": "+1", "starting_structures": "51, of which 1 shared their charge with a band, or had no bond to hold it", "it_is": "N bonded to an O", "bonds": ["O–N at 1.504 Å"], "its_anions": [{"atom": "O", "its_metals_(and_how_many_O_each_has)": "Ga at 1.87 Å (4 O), Zn at 2.16 Å (4 O)", "Bader_charge_e": -0.86}, {"atom": "N", "its_metals_(and_how_many_O_each_has)": "Ga at 1.91 Å (3 O), Ga at 1.92 Å (3 O), In at 2.33 Å (5 O)", "Bader_charge_e": -0.96}], "from_the_chosen_site_Å": 0.86, "film's_change": {"furthest_move": "O by 1.72 Å", "move_over_0.5_Å": "11 O, 1 Zn and 3 Ga", "bonds_broken": "3 In–O, 4 Ga–O and 2 Zn–O", "bonds_made": "3 In–O, 3 Ga–O and 4 Zn–O"}, "atoms_within_3.5_Å_xyz": "O 0.73 0.13 -0.13; N -0.73 -0.13 0.13; Ga 1.72 -0.98 1.01; Ga -1.64 1.40 -0.57; Ga -1.08 -1.96 -0.35; Zn 1.04 -0.54 -2.16; O 0.53 -2.23 -1.24; O -0.45 2.62 -1.22; In -2.22 -0.14 1.92; O 1.69 0.08 2.52; O -2.43 1.86 1.03; O -1.44 -2.53 1.40; Zn 1.56 2.97 -0.58; O -2.64 0.86 -2.03; O -0.04 0.48 -3.44", "its_own_atoms'_wavenumbers_cm⁻¹": [846, 726, 538, 446, 360, 293], "highest_filled_Kohn–Sham_level,_where_it's_over_the_valence_edge_and_lies_at_the_defect,_from_the_conduction_edge_eV": {"HSE06": -2.61, "DD-PBE0": -3.71, "HISS": -3.5, "HSE06, relaxed": -2.56}, "formation_energy_eV": {"r²SCAN": 5.75, "HSE06": 5.91, "DD-PBE0": 6.44, "HISS": 6.57, "HSE06, relaxed": 5.92}, "of_which_the_images'_correction_in_r²SCAN_eV": 0.02, "to_add_for_a_free_energy_eV": {"against": "1 bar of N₂ and 0.2 bar of O₂"}}, {"charge": "0", "starting_structures": "7, of which 1 shared their charge with a band, or had no bond to hold it and 1 spread the hole over many atoms", "its_anions": [{"atom": "N", "its_metals_(and_how_many_O_each_has)": "Ga at 1.92 Å (3 O), Ga at 1.97 Å (4 O), Ga at 2.11 Å (4 O)", "Bader_charge_e": -1.24, "spin": 0.72}], "atoms_with_at_least_0.1_of_the_hole's_spin": [{"atom": "N", "its_metals_(and_how_many_O_each_has)": "Ga at 1.92 Å (3 O), Ga at 1.97 Å (4 O), Ga at 2.11 Å (4 O)", "Bader_charge_e": -1.24, "spin": 0.72, "is_the_defect's_own_atom": true}], "from_the_chosen_site_Å": 0.42, "film's_change": {"furthest_move": "Ga by 0.25 Å"}, "atoms_within_3.5_Å_xyz": "N 0.00 0.00 0.00; Ga -1.11 1.43 -0.63; Ga -0.41 -1.89 -0.35; Ga 1.94 -0.55 0.61; O 0.83 -1.73 -1.80; In -1.88 -0.13 1.89; O 1.17 -2.32 0.80; O 1.82 0.65 2.04; O -2.07 1.74 0.93; O -1.52 -2.12 1.24; O 2.84 0.24 -0.86; Zn 1.62 -0.14 -2.56; O -2.28 0.73 -1.91; O -0.24 2.80 -1.41; O -1.95 -2.17 -1.41", "formation_energy_eV": {"r²SCAN": 5.0, "HSE06": 5.11, "DD-PBE0": 5.15, "HISS": 5.29, "HSE06, relaxed": 5.1}}, {"charge": "−1", "starting_structures": "22", "it_is": "a nitride ion", "its_anions": [{"atom": "N", "its_metals_(and_how_many_O_each_has)": "Ga at 1.88 Å (3 O), Ga at 1.92 Å (4 O), Ga at 2.04 Å (4 O), In at 2.21 Å (4 O)", "Bader_charge_e": -1.63}], "from_the_chosen_site_Å": 0.26, "film's_change": {"furthest_move": "Ga by 0.41 Å"}, "atoms_within_3.5_Å_xyz": "N 0.00 0.00 0.00; Ga -0.95 1.42 -0.80; Ga -0.28 -1.80 -0.58; Ga 1.94 -0.45 0.43; In -1.45 -0.06 1.67; O 1.34 -2.28 0.59; O -1.32 -2.19 1.07; O -1.98 1.83 0.70; O 0.97 -1.74 -2.03; O 2.02 0.71 1.90; O 2.91 0.28 -1.04; O -2.15 0.81 -2.12; O -0.07 2.81 -1.58; O -1.83 -2.11 -1.62; Zn 1.73 -0.13 -2.73; O -0.37 0.37 3.39", "its_own_atoms'_wavenumbers_cm⁻¹": [752, 536, 481], "highest_filled_Kohn–Sham_level,_where_it's_over_the_valence_edge_and_lies_at_the_defect,_from_the_conduction_edge_eV": {"HSE06": -2.51, "DD-PBE0": -3.59, "HISS": -3.32, "HSE06, relaxed": -2.57}, "formation_energy_eV": {"r²SCAN": 3.66, "HSE06": 3.38, "DD-PBE0": 2.94, "HISS": 3.19, "HSE06, relaxed": 3.35}, "of_which_the_images'_correction_in_r²SCAN_eV": 0.14, "to_add_for_a_free_energy_eV": {"against": "1 bar of N₂ and 0.2 bar of O₂"}}], "between_the_charges'_forms_in_r²SCAN_Å": {"+1 and 0": 0.5, "+1 and −1": 0.7, "0 and −1": 0.3}, "levels_from_the_conduction_edge_eV": {"(+1/−1)": {"r²SCAN": -1.04, "HSE06": -1.26, "DD-PBE0": -1.75, "HISS": -1.69, "HSE06, relaxed": -1.28}, "(+1/0)": {"r²SCAN": -0.75, "HSE06": -0.8, "DD-PBE0": -1.29, "HISS": -1.29, "HSE06, relaxed": -0.82}, "(0/−1)": {"r²SCAN": -1.33, "HSE06": -1.73, "DD-PBE0": -2.21, "HISS": -2.09, "HSE06, relaxed": -1.75}}, "those_levels_over_the_valence_edge_eV": {"(+1/−1)": {"r²SCAN": 0.59, "HSE06": 1.55, "DD-PBE0": 2.21, "HISS": 2.08, "HSE06, relaxed": 1.57}, "(+1/0)": {"r²SCAN": 0.88, "HSE06": 2.02, "DD-PBE0": 2.66, "HISS": 2.48, "HSE06, relaxed": 2.03}, "(0/−1)": {"r²SCAN": 0.3, "HSE06": 1.08, "DD-PBE0": 1.75, "HISS": 1.68, "HSE06, relaxed": 1.11}}, "correlation_energy_U,_the_second_electron's_level_less_the_first's_eV": {"r²SCAN": -0.58, "HSE06": -0.94, "DD-PBE0": -0.91, "HISS": -0.81, "HSE06, relaxed": -0.93}, "stablest_of_these_charges_at_the_conduction_edge,_before_any_hop": {"r²SCAN": "−1", "HSE06": "−1", "DD-PBE0": "−1", "HISS": "−1", "HSE06, relaxed": "−1"}, "those_methods_agree_on_it": true, "formation_energy_of_this_site's_bare_vacancy,_before_any_settling_elsewhere,_by_charge_eV": {"+2": {"r²SCAN": 4.59, "HSE06": 4.95, "DD-PBE0": 6.0, "HISS": 6.17, "HSE06, relaxed": 5.01}, "0": {"r²SCAN": 4.28, "HSE06": 4.03, "DD-PBE0": 4.09, "HISS": 4.4, "HSE06, relaxed": 4.02}}, "energy_of_filling_it_from_½N₂,_with_electrons_at_the_conduction_edge_eV": {"from charge 0 to −1": {"r²SCAN": -0.62, "HSE06": -0.64, "DD-PBE0": -1.15, "HISS": -1.21, "HSE06, relaxed": -0.67}, "from charge +2 to −1": {"r²SCAN": -0.93, "HSE06": -1.57, "DD-PBE0": -3.06, "HISS": -2.97, "HSE06, relaxed": -1.66}}, "notes": ["At charge +1, the film doesn't go back once the defect is undone, but in r²SCAN stays 0.32 eV over where it began."], "note_on_the_runs": "A run of rough relaxations has up to four, with the time of all and the steps of the longest.", "run_times": ["rough r²SCAN relaxations of a search, in our DFT code, 37 runs (168 atoms): 69 to 2,015 s each on 4 vCPUs (AMD EPYC, Intel Xeon).", "relaxations with a learned potential, and not DFT, 2 runs (168 atoms): 5 to 6 s each on one shared H100.", "r²SCAN relaxation and single point, in our DFT code, 5 runs (168 atoms): 201 to 469 s each on 8 vCPUs (AMD EPYC, AMD EPYC 9755, Intel Xeon).", "single points in HSE06, DD-PBE0, HISS, with the search for lower states, in our DFT code, 3 runs (168 atoms): 43 to 103 s each on one H100.", "HSE06 relaxation and single point, in our DFT code, 3 runs (168 atoms): 22 to 48 s each on one H100.", "r²SCAN force constants by finite differences, in our DFT code, 3 runs (168 atoms): 272 to 645 s each on 8 vCPUs (AMD EPYC 9755, Intel Xeon).", "the molecule N₂ in each method, with its modes, in our DFT code (2 atoms): 301 s on 8 vCPUs (Intel Xeon).", "the molecule O₂ in each method, in our DFT code (2 atoms): 68 s on one H200.", "rough r²SCAN relaxations of a search, in our DFT code (168 atoms): 69 s on 8 vCPUs (AMD EPYC).", "single points in HSE06, DD-PBE0, HISS, with the search for lower states, in our DFT code (168 atoms): 50 s on one H200.", "HSE06 relaxation and single point, in our DFT code (168 atoms): 25 s on one H200.", "single points in r²SCAN, HSE06, DD-PBE0, HISS, with the search for lower states, in our DFT code (168 atoms): 118 s on one H200.", "single points in HSE06, with the search for lower states, in our DFT code (168 atoms): 45 s on one H100."]}